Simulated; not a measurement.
{"formula": "FrYbTe2", "space_group": "R-3m", "property": "altermagnetism and spin splitting", "method": {"name": "r²SCAN+rVV10", "program": "dft", "known_error": "Its classing of a given order agreed with a second analysis for all 137 antiferromagnets in our tests, so it is as sure as the calculated order and structure."}, "notes": ["These values belong to the calculated collinear order, which may well not be the real one, and another order would have others.", "The values leave out spin–orbit coupling.", "The remaining notes are on the crystal's structure and ground state.", "Nearly all the compounds of Fr from which the hull is built are copies of like elements' compounds, so a missing competing phase is likelier than usual.", "r²SCAN binds trivalent Yb too weakly, by about 0.6 eV for each Yb atom beyond its usual error, and divalent YbCl₂ by 0.4, in our tests against measurement. It also puts Yb's filled 4f levels too high, which narrows the gap of a compound of divalent Yb or closes it.", "r²SCAN+rVV10 can give a metal moments that are too large, or that the real one lacks, and can choose the wrong order."], "caution": "The crystal's structure or ground state is in some doubt; see the notes after the results.", "values": {"is_altermagnet": false, "largest_spin_moment_within_a_sphere_μB": 0.55}, "structure": {"cell": {"a": 4.514, "c": 26.883}, "sites": [["Fr", "3a", 0, 0, 0], ["Yb", "3b", 0, 0, 0.5], ["Te", "6c", 0, 0, 0.2279]], "relaxed_in": "r²SCAN+rVV10", "starting_structure": "a guess, made by putting other elements into another crystal's structure, with its cell estimated from like compounds, by learned potentials and a fit to DFT's volumes"}, "ground_state": {"method": "r²SCAN+rVV10", "program": "dft", "energy_above_hull_meV_per_atom": 45, "magnetic_order": "antiferromagnetic"}, "notes_on_the_results": {"notes": ["In the calculated order, spins are opposed in 2/3 of the Yb–Yb pairs at 4.51 Å. The real crystal's pattern can be another.", "It isn't an altermagnet, since a translation takes one spin's atoms to the other's, which makes the two spins' bands the same at every k-point. None of the orders that were searched is one.", "The remaining notes are on the crystal's structure and ground state.", "With an open 4f shell on Yb, the crystal may really have a gap: in our tests r²SCAN left none in NaYbS₂, to which HSE06 gave 2.2 eV."]}}